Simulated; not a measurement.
{"formula": "Ag2HgGeTe2Se2", "space_group": "C2", "property": "refractive index and optical absorption", "method": {"name": "r²SCAN+rVV10 by independent particles, moved to HSE06's gap, without excitons, local fields, phonons or spin–orbit coupling", "program": "dft", "known_error": "In our tests on 54 crystals with direct gaps over 1.2 eV, it missed the refractive index measured below the gap by 3% on average, while Abbe numbers were about a quarter too high, and absorption near the edge was often only half the measured."}, "notes": ["The onsets share the error of HSE06's gap. In our tests on 80 compounds of Cu or Ag, HSE06 missed the measured gap by 0.35 eV on average, and was usually too narrow.", "The remaining notes are on the crystal's structure and ground state.", "The ground state's two gaps alone don't show whether spin–orbit coupling has inverted the bands.", "r²SCAN+rVV10 puts Cu's and Ag's filled d levels too high, so such a compound's gap is typically 0.6 to 1.1 eV too narrow, and can close."], "caution": "Some of these results are doubtful; see the notes after them.", "values": {"refractive_index_at_long_wavelengths": 3.38, "electronic_permittivity": 11.4, "refractive_index_at_589_nm": 3.28, "refractive_index_at_589_nm_by_polarisation": {"at 21° from a": 3.15, "along b": 3.18, "at 46° from c": 3.51}, "birefringence_at_long_wavelengths": 0.154, "birefringence_at_589_nm": 0.359, "abbe_number": null, "onset_of_direct_absorption_at_1_per_μm_eV": 0.63, "onset_above_band_gap_eV": 0.06, "onset_of_direct_absorption_at_10_per_μm_eV": 1.46, "direct_absorption_at_589_nm_per_μm": 22, "efficiency_of_an_ideal_solar_cell_0.5_μm_thick_by_direct_absorption_percent": 17.3}, "structure": {"cell": {"a": 13.499, "b": 6.108, "c": 6.079, "beta": 115.28}, "sites": [["Ag", "4c", 0.2451, 0, 0.2891], ["Hg", "2a", 0, 0.4065, 0], ["Ge", "2b", 0, 0.9214, 0.5], ["Te", "4c", 0.1357, 0.1824, 0.8364], ["Se", "4c", 0.1112, 0.7208, 0.3556]], "relaxed_in": "r²SCAN+rVV10", "starting_structure": "a calculated one from the Open Quantum Materials Database"}, "ground_state": {"method": "r²SCAN+rVV10", "program": "dft", "energy_above_hull_meV_per_atom": 32, "magnetic_order": "none"}, "notes_on_the_results": {"notes": ["Every transition is moved up by 0.35 eV, which makes the least direct gap 0.58 eV, as in HSE06. That is also its band gap.", "The transition across r²SCAN+rVV10's least direct gap, at Γ, is allowed: its Kane energy 2|p|²/m is 1.31 eV, as a mean over polarisations.", "Some polarisation reaches 1 per μm at 0.58 eV, and at 0.81 eV all of them do, a spread of 0.23 eV. The first polarisation lies at 37° from c and the last at 16° from a, 86° apart.", "Up to 8 eV, the mean ε₂, smoothed, has a peak of 11 at 4.1 eV.", "Light of 589 nm lies above the direct gap, so the index there is the real part of a complex one, which we haven't tested and which can change fast with the wavelength. The mean index doesn't rise from 656 nm to 486, where it is 3.45 and 3.06, so it has no Abbe number.", "Sunlight (AM1.5G) offers 63.4 mA/cm² above the band gap of 0.58 eV, of which a film 500 nm thick on a mirror, with no reflection at its front, absorbs 60.6. With only the radiative loss of a perfect absorber with that gap, a film's efficiency would be 17.3%. That is as uncertain as the absorption near the edge.", "The shift exceeds the gap that it corrects, so the strength of the absorption near the edge is uncertain. If p, d or f levels of Hg and Te form a band edge, spin–orbit coupling mixes them, which can shrink the spread between polarisations.", "Spin–orbit coupling, which is left out, narrows the least direct gap by 0.15 eV, and may move the onsets by as much.", "Spin–orbit coupling may invert these bands, which would make this spectrum's edge false.", "The remaining notes are on the crystal's structure and ground state.", "The crystal's relaxation moved far from the starting structure."]}, "run_times": {"this_property": ["HSE06 single point with band energies, 2 runs (8 atoms, 75 k-points): 35 s (bands at 3 k-points) and 54 s (bands at 5 k-points) on 16 vCPUs.", "HSE06 single point (8 atoms, 75 k-points): 2.5 min on 16 vCPUs (Intel Xeon Platinum 8259CL).", "r²SCAN+rVV10 single point with independent-particle optics, 2 runs (8 atoms, 128 k-points): 48 s (1 k-point for the optics, 11 empty bands) and 22 min (41 empty bands) on 4 vCPUs (AMD EPYC).", "Together these used 2.6 vCPU-hours."]}}